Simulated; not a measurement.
{"formula": "Fe5IrAl6", "space_group": "Cmmm", "property": "electric field gradients and quadrupole couplings", "method": {"name": "r²SCAN", "program": "dft", "known_error": "These runs use the DFT code's usual PAW data, as the ground state did."}, "notes": ["The gradients are for atoms at rest. Vzz is the tensor's principal value of largest size. A coupling is the size of eQVzz/h, for the isotope's tabulated quadrupole moment Q (Stone, IAEA, INDC(NDS)-0833, 2021). A site's number counts its element's sites in the structure's order.", "Spin–orbit coupling is left out, which can move the gradients at and beside Ir. In our tests it moved some heavy elements' by next to nothing, and Bi's in Bi₂Se₃ by over half.", "The gradients are those of the magnetic state, whose order, uneven filling of the orbitals or slight distortion can give a site a gradient or an asymmetry that the structure's symmetry forbids. Where it makes a site's atoms differ, the largest is given. An NQR line leaves out the hyperfine field of that order, which would split it.", "The remaining notes are on the crystal's structure and ground state.", "r²SCAN puts the magnetic metals Cr, Fe and Co too low in energy beside many of their compounds, so one that has been made can seem unstable, most of all where that element is among its competing phases.", "r²SCAN can give a metal moments that are too large, or that the real one lacks, and can choose the wrong order."], "caution": "Some of these results are doubtful; see the notes after them.", "structure": {"cell": {"a": 3.935, "b": 11.798, "c": 6.581}, "sites": [["Fe", "2a", 0, 0, 0], ["Fe", "4i", 0, 0.3347, 0], ["Fe", "4j", 0, 0.3323, 0.5], ["Ir", "2d", 0, 0, 0.5], ["Al", "4l", 0, 0.5, 0.2501], ["Al", "8n", 0, 0.1686, 0.2488]], "relaxed_in": "r²SCAN", "starting_structure": "a calculated one from the Alexandria database"}, "values": {"sites": {"Fe1": {"Vzz_1e21_V_per_m2": 0.67, "asymmetry": 0.91}, "Fe2": {"Vzz_1e21_V_per_m2": -3.67, "asymmetry": 0.02}, "Fe3": {"Vzz_1e21_V_per_m2": -3.86, "asymmetry": 0.19}, "Ir": {"Vzz_1e21_V_per_m2": 22.9, "asymmetry": 0.35, "Vzz_axis": "along c", "isotope": "191Ir", "quadrupole_coupling_size_MHz": 452, "highest_NQR_line_MHz": 231}, "Al1": {"Vzz_1e21_V_per_m2": -0.91, "asymmetry": 0.64, "isotope": "27Al", "quadrupole_coupling_size_MHz": 3.22, "highest_NQR_line_MHz": 0.904}, "Al2": {"Vzz_1e21_V_per_m2": -0.87, "asymmetry": 0.26, "isotope": "27Al", "quadrupole_coupling_size_MHz": 3.08, "highest_NQR_line_MHz": 0.911}}}, "ground_state": {"method": "r²SCAN", "program": "dft", "energy_above_hull_meV_per_atom": 48, "magnetic_order": "antiferromagnetic"}, "notes_on_the_results": {"notes": ["By Löwdin's projections in the DFT code, Ir's d orbitals hold 8.23 electrons, and dxy + dx²−y² − (dxz + dyz)/2 − dz² is +0.01, with z along the axis of Vzz. These counts move charge from anions to cations, so they compare only between sites with like neighbours, and to about 0.03 electron. A positive imbalance makes Vzz more positive, but uneven p orbitals, which aren't counted, often outweigh it.", "The gradient at Ir is less sure than the known error says.", "At Fe1, Fe2, Fe3, Al1 and Al2, a coarser mesh of k-points may change the gradient by up to a quarter, or by 0.04 × 10²¹ V/m² where it is small.", "Where the asymmetry is near 1, Vzz's sign and axis say little."]}, "run_times": {"this_property": ["r²SCAN single point with electric field gradients (24 atoms, 616 k-points, spin-polarised): 83 s on 16 vCPUs (Intel Xeon).", "r²SCAN single point with electric field gradients on a coarser k-mesh as a check (24 atoms, 270 k-points, spin-polarised): 62 s on 16 vCPUs (Intel Xeon).", "r²SCAN single point (24 atoms, 270 k-points, spin-polarised): 50 s on 16 vCPUs (Intel Xeon).", "Together these used 52 vCPU-minutes."]}}